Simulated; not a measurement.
{"formula": "TiTe", "space_group": "P6_3/mmc", "property": "surface energy and work function", "of": {"face": "(1 0 -1 0)", "termination": "Te, with 2 Ti at 1.15 Å beneath it as cut"}, "method": {"name": "r²SCAN on a slab", "program": "dft", "known_error": "In our r²SCAN tests on four faces of Fe and Ni, work functions were 0.25 to 1.0 eV too low, and Fe's mean surface energy matched measurement; other magnets' are untested."}, "notes": ["The slab was started in the crystal's magnetic order, and no other was tried at the face.", "The surface stress is rough: in our test on one face of a metal, it went from 0.8 to 1.9 N/m with the mesh and the thickness.", "The moments are sizes, for each element's outermost atoms, however deep those lie. Each is within a sphere whose radius is about 0.4 of its atom's shortest bond, so a change in that bond at the face changes the value by that alone.", "The cut breaks 14.8 Ti–Te (2.86 Å) bonds per nm², for the two new faces together.", "The slab is bare and stoichiometric. A learned potential (PET-OMat) chose its cut and starting positions, from which r²SCAN relaxed it, with its middle held. A reconstruction may have been missed, and no other thickness was tried.", "The values leave out spin–orbit coupling.", "The remaining notes are on the crystal's structure and ground state.", "A real form can lie above another if it is made at high pressure or temperature. DFT can also misrank two forms, as r²SCAN puts rutile above anatase, and hcp Co above bcc."], "caution": "Some of these results are doubtful; see the notes after them.", "structure": {"cell": {"a": 3.929, "c": 6.933}, "sites": [["Ti", "2a", 0, 0, 0], ["Te", "2c", "1/3", "2/3", 0.25]], "relaxed_in": "r²SCAN", "starting_structure": "a measured one from the Crystallography Open Database", "slab": {"atoms": 16, "thickness_A": 13.7, "surface_cell": {"a": 3.91, "b": 6.93, "gamma": 90.0}}}, "values": {"surface_energy_J_per_m2": null, "work_function_eV": 4.11, "tensile_surface_stress_averaged_over_directions_N_per_m": 0.2, "outer_atoms_move_out_from_slab_middle_A": {"Te": 0.15}, "moment_within_spheres_of_topmost_atoms_μB": {"Ti": 1.28}, "their_moment_within_spheres_in_the_crystal_μB": {"Ti": 1.33}}, "ground_state": {"method": "r²SCAN", "program": "dft", "energy_above_hull_meV_per_atom": 57, "magnetic_order": "antiferromagnetic", "kind_of_order_is_decided_in_this_method": false}, "notes_on_the_results": {"notes": ["Relaxed in a learned potential, the crystal would itself distort in this face's cell. That may have lowered the surface energy by up to 0.18 J/m², so it isn't given as a value. The slab's free planes may have distorted too, so its other values are less sure.", "The remaining notes are on the crystal's structure and ground state.", "Its volume ends 13% larger and its cell's c ends 8% longer than in the measured structure from which it began, which is beyond the usual error.", "Another structure of this formula, one built by analogy with a form of ZrTe, in space group Pnma, lies 15 meV per atom below the crystal.", "The magnetic order is undecided, since the states that were compared may fill their orbitals differently. Only some starts reach its moments, and DFT often gives such a metal moments that the real one lacks, so this one's may not be real.", "In its magnetic order, a distortion strains the crystal by up to 0.6%, which is averaged out in the structure that is given."]}, "run_times": {"this_property": ["The learned potential PET-OMat, first guess at the structure, which DFT may not use (8 atoms): 8 s on 4 vCPUs (Intel Xeon).", "The learned potential PET-OMat, screening and relaxations of candidate slabs, 4 runs (at most 96 atoms): from 32 s (1 face) to 5.0 min (13 faces) on 16 vCPUs, summing to 8.4 min.", "r²SCAN relaxation in a fixed cell, 3 runs (spin-polarised, cell with vacuum): from 4.0 min (16 atoms, 60 k-points, 5 steps) to 24 min (32 atoms, 25 k-points, 6 steps) on 16 vCPUs (AMD EPYC), summing to 52 min.", "r²SCAN single point, 6 runs (spin-polarised): from 43 s (8 atoms, 1,120 k-points) to 19 min (32 atoms, 49 k-points, cell with vacuum) on 16 vCPUs, summing to 33 min.", "Together these used 25 vCPU-hours.", "These runs were for 3 cuts of its faces together."]}}